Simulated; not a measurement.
{"formula": "C16H8BrClF3NO", "space_group": "P-1", "property": "spin–orbit splittings at the band edges", "method": {"name": "r²SCAN with spin–orbit coupling", "program": "dft", "known_error": "In our tests on 11 semiconductors with no atom heavier than tellurium, r²SCAN's split-off energies were typically 5% under the measured ones (in Carrier and Wei, arXiv:cond-mat/0403409), while its gaps are usually too narrow, and its spin splittings have had only one test against measurement (Sakano et al., arXiv:1205.3005)."}, "notes": ["The bands, and so the gap, were made self-consistent with spin–orbit coupling, with no atom moved.", "The crystal has an inversion, which with time reversal keeps every level twofold, so no band's spins are split.", "Coordinates of k are in the reciprocal axes of the conventional cell.", "The remaining notes are on the crystal's structure and ground state.", "In a crystal of molecules, the gap in r²SCAN+rVV10 was typically 35 to 45% narrower than by G₀W₀ in our tests."], "structure": {"cell": {"a": 7.334, "b": 8.713, "c": 11.655, "alpha": 80.77, "beta": 82.05, "gamma": 72.93}, "sites": [["C", "2i", 0.0326, 0.119, 0.2229], ["C", "2i", 0.0685, 0.7252, 0.8336], ["C", "2i", 0.0787, 0.9838, 0.1627], ["C", "2i", 0.0819, 0.1005, 0.337], ["C", "2i", 0.1633, 0.8313, 0.2172], ["C", "2i", 0.1685, 0.9477, 0.3913], ["C", "2i", 0.2021, 0.465, 0.8502], ["C", "2i", 0.205, 0.8133, 0.3324], ["C", "2i", 0.208, 0.5279, 0.9499], ["C", "2i", 0.2615, 0.3079, 0.8102], ["C", "2i", 0.2666, 0.2956, 0.6912], ["C", "2i", 0.2777, 0.647, 0.3952], ["C", "2i", 0.314, 0.1656, 0.8882], ["C", "2i", 0.3269, 0.146, 0.6508], ["C", "2i", 0.3739, 0.0156, 0.8484], ["C", "2i", 0.3815, 0.0072, 0.7298], ["H", "2i", 0.0442, 0.9992, 0.0737], ["H", "2i", 0.0508, 0.2053, 0.383], ["H", "2i", 0.1943, 0.7272, 0.1705], ["H", "2i", 0.2062, 0.9322, 0.4798], ["H", "2i", 0.2255, 0.4039, 0.6299], ["H", "2i", 0.3045, 0.1715, 0.9809], ["H", "2i", 0.3341, 0.1375, 0.5585], ["H", "2i", 0.4105, 0.9058, 0.9091], ["O", "2i", 0.1134, 0.5951, 0.7747], ["N", "2i", 0.1243, 0.6906, 0.9388], ["Br", "2i", 0.3148, 0.4209, 0.0872], ["Cl", "2i", 0.4583, 0.8195, 0.6793], ["F", "2i", 0.1332, 0.577, 0.4321], ["F", "2i", 0.3603, 0.6469, 0.4912], ["F", "2i", 0.4056, 0.5459, 0.3274]], "relaxed_in": "r²SCAN+rVV10", "starting_structure": "a measured one from the Crystallography Open Database"}, "values": {"r²SCAN_gap_without_the_coupling_eV": 2.44, "r²SCAN_gap_with_the_coupling_eV": 2.44, "valence_top_at": "zone-boundary point k = (0.5, 0, 0.5)", "conduction_bottom_at": "near k = (0.21, 0.33, 0.58)", "valence_spin_splitting_meV": 0, "valence_spin_splitting_coefficient_α_eV_Å": 0, "conduction_spin_splitting_meV": 0, "conduction_spin_splitting_coefficient_α_eV_Å": 0}, "ground_state": {"method": "r²SCAN+rVV10", "program": "dft", "energy_above_hull_meV_per_atom": 292, "magnetic_order": "none"}, "notes_on_the_results": {"notes": ["Without the coupling, neither edge is a threefold level that lies clear of the other bands, so no split-off energy is given."]}, "run_times": {"this_property": ["r²SCAN single point, 2 runs (62 atoms): 8 s (18 k-points) and 33 s (60 k-points) on 16 vCPUs.", "r²SCAN single point with band energies, 3 runs (62 atoms, 18 k-points): from 24 s (bands at 30 k-points) to 50 s (bands at 96 k-points) on 16 vCPUs (Intel Xeon), summing to 1.9 min.", "r²SCAN+SOC single point with band energies (62 atoms, 18 k-points, with a search for the band edges over many further k-points): 42 s on 16 vCPUs (Intel Xeon).", "Together these used 52 vCPU-minutes."]}}